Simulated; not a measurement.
{"formula": "MgHf2In3", "space_group": "Cmmm", "property": "optical response and colour of a metal", "method": {"name": "r²SCAN", "program": "dft", "known_error": "In our tests on 21 metals, its reflectance near 633 nm missed the measured one by 4 percentage points in the median, but by 19 to 28 in copper, TiN and AuAl₂, and in an earlier test by 38 in VN."}, "notes": ["The spectrum is that of independent particles, without local fields or spin–orbit coupling. The free electrons' damping isn't calculated, but taken as 0.1 eV. The transitions between bands are smeared by 0.1 eV, and their lifetimes, which would smooth peaks and dips, are left out.", "A reflectance is a flat surface's at normal incidence, and the colour is that of its mirror reflection in daylight. They and ε are means over polarisations. The film is free-standing and has that mean ε, and the sunlight is AM1.5G. The sphere is far smaller than the wavelength, and a value for a range is a mean over photon energy. The dip is the lowest clear local minimum from 390 to 750 nm, and its place is only rough.", "The lowest plasmon is taken as the first energy at which ε₁ rises through zero with an ε₂ under 2, or under 5 if that zero is sharp. The strongest peak of energy loss can lie far higher. Over 8 eV ε₁ often grazes zero, so the plasmon can be many eV wide, and another zero could have counted. Its energy hasn't been tested against measurement."], "values": {"unscreened_plasma_energy_of_free_electrons_eV": 4.38, "least_unscreened_plasma_energy_over_polarisations_eV": 3.89, "polarisation_of_plasmon_and_onset": "along a", "lowest_plasmon_eV": 13.34, "interband_onset_eV": null, "reflectance_percent": {"450 nm": 58, "550 nm": 53, "633 nm": 52, "650 nm": 52}, "permittivity_at_633_nm": {"ε1": 7.3, "ε2": 23}, "dip_in_reflectance": {"wavelength_nm": 610, "reflectance_percent": 52}, "interband_ε2": {"0.5 eV": 28, "0.75 eV": 22, "1 eV": 24, "1.25 eV": 22, "1.5 eV": 24, "2 eV": 23, "3 eV": 18, "5 eV": 8.7}, "colour_CIELAB": {"L*": 78, "a*": 0, "b*": -4, "C*": 4}, "sunlight_absorbed_by_an_opaque_piece_percent": 45, "daylight_through_a_10_nm_film_percent": 18, "width_of_hyperbolic_range_eV": 0.0, "absorption_of_a_small_sphere_in_water_um2_per_um3": {"400 to 700 nm": 11, "700 to 1350 nm": 5.0}, "mean_interband_ε2_from_800_to_2500_nm": 24}, "structure": {"cell": {"a": 4.195, "b": 13.65, "c": 4.467}, "sites": [["Mg", "2a", 0, 0, 0], ["Hf", "4j", 0, 0.1633, 0.5], ["In", "2c", 0.5, 0, 0.5], ["In", "4i", 0, 0.3301, 0]], "relaxed_in": "r²SCAN", "starting_structure": "a guess, made by putting other elements into another crystal's structure, and relaxing or resizing it with learned potentials"}, "ground_state": {"method": "r²SCAN", "program": "dft", "energy_above_hull_meV_per_atom": 0, "magnetic_order": "none"}, "notes_on_the_results": {"notes": ["The free electrons' plasma energy is 4.38 eV (5.1 along a, 4.1 along b and 3.9 along c). The plasmon is given for light polarised along a, where the crystal conducts best. That polarisation's ε₁ first rises through zero at 1.53 eV, but with an ε₂ of 21 that is too damped to count as a plasmon. The lowest zero that is sharp, or has little loss, is the plasmon at 13.34 eV.", "For light polarised along a, the ε₂ of the transitions between bands is already over 1 at 0.3 eV, the lowest energy that is looked at, so no onset is given. A clear window, in which it stays under 1 just above the plasmon, is looked for only where the plasmon lies under 5 eV.", "At 633 nm, depending on the polarisation, it reflects 49% along a, 55% along b and 52% along c, a contrast of 6 points.", "The absorption of a small sphere of it in water has no strong, clear peak between 0.5 and 5 eV, but rises to 61 μm² per μm³ by 5 eV. The sphere's plasmon needs ε₁ near −3.5 and a small ε₂.", "From 0.74 eV to 1.53 eV, ε₁ is negative for one polarisation and positive for another, and that is the widest of several such stretches. But to count as hyperbolic it has to be larger in size than ε₂ in both, and no such range is 0.05 eV wide. Within that stretch it comes nearest at 0.86 eV, where ε is −10 + 27i along a, 3.8 + 30i along b and 7.3 + 19i along c."]}, "run_times": {"this_property": ["r²SCAN single point with independent-particle optics (6 atoms, 480 k-points, 47 empty bands, k·p interpolation between the k-points): 12 min on 4 vCPUs (AMD EPYC)."]}}